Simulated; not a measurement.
{"formula": "Tb3Rh3Ga8", "space_group": "Immm", "property": "orbital make-up of the electronic states", "method": {"name": "r²SCAN, with Löwdin's projections of the states", "program": "our DFT code", "known_error": "In our tests on 61 crystals, our DFT code and VASP agreed within 0.05 eV on a centre and 1 point on a share nine times in ten, but another choice of orbitals often changes a share by 10 to 60% of itself, and typically moves a centre by 0.1 eV, or by 0.3 for an early metal's d and 0.7 for a metal's p."}, "notes": ["Our DFT code projects the states on free atoms' orbitals, made orthogonal by Löwdin's method, and our own script averages over energy, so counts and shares are approximate.", "A shell's centre is the mean energy of the middle 80% of its filled states, over all its element's atoms, and its marks are the means around their 10% and 90% points. Its count includes its share of the bonds, so a formally empty shell has one too.", "Energies are from the Fermi level, and states are counted down to −12 eV, or −17 for Tb 5d, Ga 4s and Ga 4p. A shell may have gaps between its marks, so its centre is a mean and needn't be a level. Weight in a distant band can pull a mark far out, and the centre too.", "Densities of states are of both spins, and are converged to about 5%, except beside narrow peaks and in dips. Those at the Fermi level are averaged over about 0.1 eV, so beside a steep edge they take in its tail.", "The rest of the states lies in shells that aren't named, such as most elements' outer s, or in no orbital, as between the atoms. Most metals' empty p shells aren't projected on, so their neighbours' counts and shares take in part of that weight.", "The d shell of Tb is wide enough to take in part of the neighbours' states, so its weight in the filled states and at the Fermi level can be too high.", "The remaining notes are on the crystal's structure and ground state.", "Tb is calculated as trivalent, with its 4f electrons held in the core, so their moment and levels are left out. Its PAW file is pslibrary's, regenerated with an added f projector that was set by agreement with VASP."], "values": {"filled_shells": {"Tb 5d": {"electrons_per_atom": 2.1, "centre_eV": -2.63, "lower_mark_eV": -7.1, "upper_mark_eV": -0.4}, "Rh 4d": {"electrons_per_atom": 8.3, "centre_eV": -2.59, "lower_mark_eV": -4.4, "upper_mark_eV": -1.1}, "Ga 4s": {"electrons_per_atom": 1.0, "centre_eV": -6.93, "lower_mark_eV": -9.6, "upper_mark_eV": -2.6}, "Ga 4p": {"electrons_per_atom": 2.2, "centre_eV": -3.28, "lower_mark_eV": -7.7, "upper_mark_eV": -0.6}}, "states_at_the_fermi_level_per_eV_per_atom": 0.51, "mean_states_per_eV_per_atom_in_ranges_from_the_fermi_level": {"−1.5 to 0 eV": 0.56, "−0.3 to 0 eV": 0.52, "0 to 0.3 eV": 0.42, "0 to 1.5 eV": 0.28}, "shares_at_the_fermi_level_percent": {"Ga 4p": 37, "Rh 4d": 29, "Tb 5d": 25, "Ga 4s": 3, "the rest": 5}, "states_at_the_fermi_level_per_eV_per_atom_of_its_element": {"Tb 5d": 0.59, "Rh 4d": 0.71, "Ga 4s": 0.03, "Ga 4p": 0.34}}, "structure": {"cell": {"a": 4.172, "b": 9.742, "c": 12.286}, "sites": [["Tb", "2a", 0, 0, 0], ["Tb", "4i", 0, 0, 0.3294], ["Rh", "2d", 0.5, 0, 0.5], ["Rh", "4h", 0, 0.2217, 0.5], ["Ga", "8l", 0, 0.2824, 0.1221], ["Ga", "8l", 0, 0.3691, 0.3301]], "relaxed_in": "r²SCAN", "starting_structure": "a calculated one from the Materials Project"}, "ground_state": {"method": "r²SCAN", "program": "our DFT code", "energy_above_hull_meV_per_atom": 40, "magnetic_order_without_4f_moments": "none"}, "notes_on_the_results": {"notes": ["Within 1.5 eV of the Fermi level the density of states, per eV and atom and averaged over about 0.1 eV, is highest (0.88) at −1.45 eV. Within 1.5 eV of the Fermi level it is lowest (0.15) at +1.40 eV."]}, "run_times": {"this_property": ["Our DFT code, r²SCAN single point with density of states (14 atoms, 9×9×9 k-mesh, 17×17×17 k-mesh for the density of states): 2.7 min on 16 vCPUs (AMD EPYC)."]}}